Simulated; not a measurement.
{"formula": "Tl2Pu2HfSe6", "space_group": "C2/m", "property": "relaxed structure and formation energy", "method": {"name": "r²SCAN+rVV10", "program": "dft", "known_error": "On compounds of Pa to Cm in our tests, with or without rVV10, it missed over 50 measured formation enthalpies by 0.07 to 0.08 eV per atom and 147 volumes by 2.2% on average."}, "notes": ["A learned potential took the relaxation's first steps, and DFT finished it. No distortion of lower symmetry was looked for, except any that an order of spins or orbitals brings, so the crystal may be unstable against one.", "The values with spin–orbit coupling rest on a further run, with no atom moved and the spins started along c. All the others leave it out. With Pa to Cm we haven't tested the coupling's effect on the formation energy against measurement, and it can differ much between functionals and between programs.", "The hull is built from a list of measured and predicted phases of these elements, in the same method. Most of those were relaxed by a learned potential and then loosely by DFT, which in a few left the potential's cell as it was.", "In our tests the cohesive energies of 22 transition metals missed by 0.4 eV per atom on average, and a compound carries its elements' errors in proportion.", "In our tests the cohesive energies of Th to Cm missed by up to 1 eV per atom.", "Without spin–orbit coupling, which lowers free atoms of Tl, Pb, Bi and Po, the cohesive energy is too high.", "The density takes Pu's mass number as 244.", "A label such as Se1 counts that element's sites, in the structure's order.", "Our list of phases has no other structure of this formula, so none was compared.", "A partly filled 5f shell has several states in r²SCAN, and a calculation can end in one that is up to 0.1 eV per atom above the lowest, with another gap and another ranking of the magnetic orders.", "The moments on plutonium are the spins alone, without the orbital moment, which opposes the spin and is usually as large or larger. The real moments on plutonium, and their order, may be quite different, or they may vanish. With five 5f electrons plutonium's real moment is about 1 μB at most, and with six it is zero, so a larger spin here doesn't mean a larger real moment.", "Plutonium has no stable isotope, so this crystal is radioactive.", "r²SCAN+rVV10 can choose the wrong magnetic order, or give one to a crystal that really has none."], "caution": "Some of these results are doubtful; see the notes after them.", "values": {"formation_energy_eV_per_atom": -1.409, "energy_above_hull_meV_per_atom": 28, "cohesive_energy_eV_per_atom": 4.59, "band_gap_eV": 0.51, "gap_is_direct": false, "least_direct_gap_eV": 0.54, "density_g_per_cm3": 7.71, "volume_Å3_per_atom": 30.34, "magnetic_order": "ferromagnetic", "kind_of_order_is_decided_in_this_method": false, "net_moment_μB_per_formula_unit": 10.0, "formation_energy_with_spin_orbit_eV_per_atom": -1.366, "band_gap_with_spin_orbit_eV": 0.53, "dimensions_of_bonding": 3, "is_polar": false, "nearest_neighbours_Å": {"Hf–Se": 2.69, "Pu–Se": 2.9, "Tl–Se": 3.23}, "neighbours": {"Tl": "6 Se (2 at 3.23, 2 at 3.26 and 2 at 3.34 Å) [TlSe₆ octahedron, angles 72 to 104°]", "Pu": "6 Se (2 at 2.90, 2 at 2.91 and 2 at 2.92 Å) [PuSe₆ octahedron, angles 81 to 95°]", "Hf": "6 Se (4 at 2.69 and 2 at 2.70 Å) [HfSe₆ octahedron]", "Se1": "1 Hf at 2.70 Å, 2 Pu at 2.92 Å and 2 Tl at 3.23 Å", "Se2": "1 Hf at 2.69 Å, 2 Pu at 2.90 and 2.91 Å and 2 Tl at 3.26 and 3.34 Å"}, "lowest_mixture_of_other_formulas": [{"formula": "Tl2HfSe3", "space_group": "P2_1/m", "share_of_atoms": 0.545, "formation_energy_eV_per_atom": -1.028, "structure_is_from": "the Materials Project"}, {"formula": "Pu2Se3", "space_group": "Pnma", "share_of_atoms": 0.455, "formation_energy_eV_per_atom": -1.929, "structure_is_from": "the Materials Project"}], "energy_above_that_mixture_meV_per_atom": 28}, "structure": {"cell": {"a": 7.175, "b": 12.236, "c": 7.987, "beta": 107.83}, "sites": [["Tl", "4g", 0, 0.1714, 0], ["Pu", "4h", 0, 0.3328, 0.5], ["Hf", "2c", 0, 0, 0.5], ["Se", "4i", 0.2378, 0, 0.2956], ["Se", "8j", 0.2265, 0.1544, 0.7037]], "relaxed_in": "r²SCAN+rVV10", "before_relaxation": {"source": "a calculated one from the Alexandria database", "space_group": "C2/m", "cell": {"a": 7.113, "b": 12.237, "c": 8.155, "beta": 107.32}, "sites": [["Tl", "4g", 0, 0.1706, 0], ["Pu", "4h", 0, 0.3331, 0.5], ["Hf", "2c", 0, 0, 0.5], ["Se", "4i", 0.243, 0, 0.2991], ["Se", "8j", 0.2262, 0.1565, 0.6994]]}}, "notes_on_the_results": {"notes": ["Another state ties with parallel spins, which are shown by convention.", "Through its 6 Se, Tl shares edges with 3 Tl, 4 Pu and 2 Hf, and corners with 4 Pu and 2 Hf. Through its 6 Se, Pu shares edges with 4 Tl, 3 Pu and 3 Hf, and corners with 4 Tl. Through its 6 Se, Hf shares edges with 4 Tl and 6 Pu, and corners with 4 Tl.", "The formation energy is relative to hcp Tl, distorted δ-Pu (not its usual form, antiferromagnetic in r²SCAN+rVV10, unlike the real metal), hcp Hf and trigonal Se.", "The magnetic order is undecided, since the lowest states are too close to rank with confidence.", "The band gap is indirect, from the zone-boundary point k = (0, 0, 0.5) to Γ. Both edges of the gap belong to the majority spin. The least direct gap within one spin lies at Γ. r²SCAN puts the filled 5f levels of plutonium too high and the empty ones too low, so the real gap may be much wider than r²SCAN's. Here k is in the reciprocal axes of the conventional cell.", "Spin–orbit coupling changes the gap by at most a third, and on average narrows the direct gaps by under a third of the least one, so the bands are taken not to be inverted by it."]}, "run_times": {"relaxation_and_ground_state": ["The learned potential PET-OMat, first guess at the structure, which DFT may not use (11 atoms): 7 s on 4 vCPUs (AMD EPYC).", "r²SCAN+rVV10 single point, 7 runs (11 atoms, spin-polarised): from 93 s (40 k-points, light settings) to 3.0 min (30 k-points) on 4 vCPUs (Intel Xeon), summing to 14 min.", "r²SCAN+rVV10 single point, 10 runs (spin-polarised): from 43 s (22 atoms, 21 k-points, light settings) to 3.5 min (44 atoms, 12 k-points, light settings) on 16 vCPUs (Intel Xeon), summing to 14 min.", "r²SCAN+rVV10 relaxation, 6 runs (spin-polarised): from 2.6 min (11 atoms, 108 k-points, 2 steps) to 10 min (22 atoms, 32 k-points, 7 steps) on 16 vCPUs (Intel Xeon), summing to 33 min.", "r²SCAN+rVV10 single point with band energies, 3 runs (11 atoms, spin-polarised): from 45 s (36 k-points, bands at 15 k-points) to 4.0 min (192 k-points, bands at 136 k-points) on 16 vCPUs (Intel Xeon), summing to 7.4 min.", "r²SCAN+rVV10+SOC single point with band energies, 2 runs (11 atoms, 36 k-points): 12 min (bands at 15 k-points) and 19 min (with a search for the band edges over many further k-points) on 16 vCPUs (Intel Xeon).", "Together these used 24 vCPU-hours."]}}